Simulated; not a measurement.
{"formula": "K2PbO2", "space_group": "P-1", "property": "large polarons", "method": {"name": "r²SCAN, by Fröhlich's model and Feynman's solution of it, from the band masses, the Born charges and the vibrations at Γ", "program": "dft", "known_error": "In our tests on six simple semiconductors and halides, the electrons' coupling lay within 20% of the value that follows from measurements in five (listed by Devreese, arXiv:cond-mat/0004497) and was half of it in CuCl (whose measured phonon we took from memory), and holes, edges of d or f bands and compounds of Pb, Bi or Po weren't tested."}, "notes": ["Spin–orbit coupling is left out. Where an edge is made of the levels of Pb, other than s levels, it can change that carrier's mass severalfold, and the other values change with the mass.", "Masses are in electron masses, at the polar phonons' energy from each band edge, and α is the Fröhlich coupling. The model leaves out short-range forces, which can trap a carrier whatever its α.", "Here k is in the reciprocal vectors of the cell that is given.", "The remaining notes are on the crystal's structure and ground state.", "The gap in r²SCAN is typically 20 to 30% too narrow, by our tests."], "caution": "Some of these results are doubtful; see the notes after them.", "values": {"electron_frohlich_coupling": 2.84, "electron_polaron_binding_meV": 110, "electron_polaron_mass_m_e": 1.6, "hole_frohlich_coupling": 5.77, "hole_polaron_binding_meV": null, "hole_polaron_mass_m_e": null, "mean_longitudinal_polar_phonon_meV": 37}, "structure": {"cell": {"a": 7.316, "b": 7.525, "c": 9.96, "alpha": 84.86, "beta": 70.05, "gamma": 61.23}, "sites": [["K", "2i", 0.0669, 0.452, 0.1681], ["K", "2i", 0.0793, 0.9269, 0.1736], ["K", "2i", 0.2342, 0.2736, 0.4949], ["K", "2i", 0.3956, 0.568, 0.8617], ["Pb", "2i", 0.2975, 0.7163, 0.475], ["Pb", "2i", 0.3992, 0.0598, 0.8668], ["O", "2i", 0.0568, 0.2176, 0.9857], ["O", "2i", 0.191, 0.5984, 0.3489], ["O", "2i", 0.3369, 0.4801, 0.6306], ["O", "2i", 0.4983, 0.7992, 0.0072]], "relaxed_in": "r²SCAN", "starting_structure": "a calculated one from the Materials Project"}, "ground_state": {"method": "r²SCAN", "program": "dft", "energy_above_hull_meV_per_atom": 0, "magnetic_order": "none"}, "notes_on_the_results": {"notes": ["ε∞ is 3.53 and ε₀ is 7.62, and 1/ε∞ − 1/ε₀, as a mean over directions, is 0.151. The longitudinal polar modes that screen most lie between 13 and 66 meV. One mean stands for them only roughly.", "Electrons, at the zone-boundary point k = (0.5, 0.5, 0.5): the conductivity mass is 0.82, and α uses ⟨√m⟩² = 0.88. Summed over the polar modes, α is 2.84, and with a mean phonon of 37 meV the length √(ħ/2mω) is 10.8 Å. The polaron is bound by 110 meV, and its mass is 1.6. With the band's anisotropy, the coupling is taken to add to the polaron's mass as α = 3.12 would in a round band.", "Holes, at the zone-boundary point k = (0.5, 0.5, 0.5): the conductivity mass is 2.8, and α uses ⟨√m⟩² = 3.6. Summed over the polar modes, α is 5.77, and with a mean phonon of 37 meV the length √(ħ/2mω) is 5.4 Å. The polaron is bound by 236 meV, and its mass is 57. With the band's anisotropy, the coupling is taken to add to the polaron's mass as α = 7.43 would in a round band. By direction and band, the masses run from about 1.4 to 15 or more, so one mass stands for them only roughly. The polaron's binding and mass count as no value, since so strongly coupled a carrier may well trap itself and hop, which a large polaron's model doesn't describe. Another valley at the zone-boundary point k = (0.5, 0, 0.5), 0.06 eV further from the gap, is left out."]}, "run_times": {"this_property": ["r²SCAN DFPT Γ-point phonons, permittivity and Born charges with their ground state (20 atoms, 32 k-points, further k-points of its own for the field's response): 46 s on 16 vCPUs (AMD EPYC).", "r²SCAN single point with band energies (20 atoms, 24 k-points, bands at 189 k-points): 16 s on 16 vCPUs (AMD EPYC).", "r²SCAN single point with band energies, 3 runs (20 atoms, 24 k-points, bands at 7 k-points): 20 to 28 s each on 4 vCPUs (Intel Xeon), summing to 76 s.", "Together these used 22 vCPU-minutes."]}}